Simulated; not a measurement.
{"formula": "CrFeRu2", "space_group": "P4/mmm", "property": "plasma frequency and Fermi velocity", "method": {"name": "r²SCAN", "program": "The DFT code and BoltzTraP2 26.3.1", "known_error": "In our tests on 28 metals, its plasma frequencies missed the measured ones by 13% in the median and were mostly too high, most of all in the magnets Fe and FeSn, at 1.7 and 2.6 times the measured."}, "notes": ["BoltzTraP2 interpolated the bands from 343 irreducible k-points. The sums over the Fermi surface are at 300 K, without spin–orbit coupling. The plasma frequency is Drude's, unscreened. All electrons are taken to have one mean free path λ, which isn't calculated. Correlations that make electrons heavier are left out.", "These are the figures of the magnetic order that is given, and can change much with that order.", "The remaining notes are on the crystal's structure and ground state.", "r²SCAN puts the magnetic metals Cr, Fe and Co too low in energy beside many of their compounds, so one that has been made can seem unstable, most of all where that element is among its competing phases.", "r²SCAN can give a metal moments that are too large, or that the real one lacks, and can choose the wrong order."], "structure": {"cell": {"a": 3.783, "c": 3.64}, "sites": [["Cr", "1a", 0, 0, 0], ["Fe", "1c", 0.5, 0.5, 0], ["Ru", "2e", 0, 0.5, 0.5]], "relaxed_in": "r²SCAN", "starting_structure": "a calculated one from the Alexandria database"}, "values": {"plasma_frequency_eV": 6.39, "rms_fermi_velocity_1e5_m_per_s": 4.67, "resistivity_times_mean_free_path_1e-16_ohm_m2": 6.16, "lowest_plasma_frequency_eV": 5.94, "highest_plasma_frequency_eV": 6.61, "resistivity_times_mean_free_path_along_best_axis_1e-16_ohm_m2": 5.77, "resistivity_times_mean_free_path_along_worst_axis_1e-16_ohm_m2": 7.12, "spin_polarisation_of_current_percent": -7}, "ground_state": {"method": "r²SCAN", "program": "dft", "energy_above_hull_meV_per_atom": 99, "magnetic_order": "ferrimagnetic"}, "notes_on_the_results": {"notes": ["The plasma frequency is 6.61 eV in the ab plane and 5.94 along c, with a root mean square of 6.39.", "The resistivity times λ is 5.77 × 10⁻¹⁶ Ω m² in the ab plane and 7.12 along c, with a harmonic mean of 6.16.", "The mean plasma frequency is 4.35 eV for the majority spin and 4.68 eV for the minority spin, which add in squares. In these sums the two spins have 0.43 and 0.50 states per eV and atom, with root-mean-square velocities of 4.68 and 4.66 × 10⁵ m/s. With one relaxation time, the current's spin polarisation is 7%, in favour of the minority spin."]}, "run_times": {"this_property": ["r²SCAN single point with band energies (4 atoms, 3,888 k-points, bands at 140 k-points, spin-polarised): 33 s on 4 vCPUs (AMD EPYC).", "r²SCAN single point with band energies, 2 runs (4 atoms, 3,888 k-points, spin-polarised): 13 s (bands at 343 k-points) and 24 s (bands at 320 k-points) on 16 vCPUs (Intel Xeon).", "BoltzTraP2, band interpolation and Boltzmann transport, 2 runs (4 atoms, 13 bands): 12 s (343 irreducible k-points) and 14 s (140 irreducible k-points) on 4 vCPUs (AMD EPYC).", "Together these used 14 vCPU-minutes."]}}